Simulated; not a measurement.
{"series": "Crystals of M(C2H7N)H3 (C2H7N is CNC)", "what_changes": "the metal M, or the crystal's form", "about": "These values are gathered from the members' own records, and the series may have further members that aren't given here. A pair of members is compared in the methods that have both. The methods disagree on it if two put it in opposite orders, each by more than any stated margin, and it's otherwise too close to tell if one is within that margin. Signs are counted likewise. A percentage is null where the mean size is within the margin. Agreement between methods doesn't show that they're right.", "quantities": [{"quantity": "the static energy of sublimation, in kJ/mol", "methods_and_checks": ["Plane-wave PAW DFT in VASP 6.6.1, at 520 eV, without spin–orbit coupling. rev-vdW-DF2 relaxed the crystal, with its cell and in its starting symmetry unless a mode at Γ proved clearly unstable, and the free molecule. r²SCAN-D4, r²SCAN+rVV10 and, in all but the dearest crystals, PBE0-D4 are single points on those structures. The compound is taken to stay this crystal and to evaporate whole: melting, other crystal forms, the loss of a ligand and decomposition weren't calculated, so a value doesn't show that it can be sublimed. In a check against measurements, rev-vdW-DF2 met our marks for enthalpies and temperatures, but missed our mark for changes between like compounds. They're mostly halides, carbonyls, cyclopentadienyls and β-diketonates, with no amide or alkoxide. Some vibrations, single points and gases' shapes were redone after its first scores. On 69 measured crystals the enthalpy's mean error was 13% in rev-vdW-DF2, 13% in r²SCAN-D4, 19% in r²SCAN+rVV10 and 11% in PBE0-D4, with biases of +8%, +3%, +17% and +3%. Part of that is the measurements', as two of one compound differ by 13% on average, in the 39 that have several. In rev-vdW-DF2 the change between 92 like pairs was off by 14 kJ/mol (81% of its mean size), with the right sign in 40 of the 53 changes of 10 kJ/mol or more. On 29, the kelvins at which a measured pressure is reached were off by 8%, 12%, 8% and 12%, in that order of methods, and the pressures by a mean 1.0, 1.6, 1.0 and 1.7 powers of ten. For the 16 metal-organics, hypothetical packings included, log10 of the calculated pressure over the measured one averaged +1.2, +1.9, +0.1 and +2.4, and 9 M(acac)3's entropies of sublimation were 12 to 20% too high, which r²SCAN+rVV10's high enthalpies offset. Hypothetical packings were off by 24% in 25 enthalpies and 15% in 6 temperatures, in rev-vdW-DF2. The worst temperature, ZrBr4's, was off by -44%."], "members": [{"member": "Al(C2H7N)H3 in P2_1/c, COD 7010704", "rev-vdW-DF2": 91.7, "r²SCAN-D4": 89.3, "r²SCAN+rVV10": 93.6, "PBE0-D4": 90.2}, {"member": "Ga(C2H7N)H3 in C2/c, COD 7010705", "rev-vdW-DF2": 73.9, "r²SCAN-D4": 73.6, "r²SCAN+rVV10": 77.0, "PBE0-D4": 78.6}], "agreement": {"margin": 2.0, "all methods": {"on_each_member's_sign": {"agree": 2, "disagree": 0}, "on_each_pair's_order": {"agree": 1, "disagree": 0}}, "r²SCAN-D4 against rev-vdW-DF2": {"on_each_member's_sign": {"agree": 2, "disagree": 0}, "on_each_pair's_order": {"agree": 1, "disagree": 0}, "mean_difference": -1.35, "mean_absolute_difference_as_percent_of_the_mean_size": 1.6, "mean_absolute_difference_in_changes_between_members_as_percent_of_their_mean_size": 11.8}, "r²SCAN+rVV10 against rev-vdW-DF2": {"on_each_member's_sign": {"agree": 2, "disagree": 0}, "on_each_pair's_order": {"agree": 1, "disagree": 0}, "mean_difference": 2.5, "mean_absolute_difference_as_percent_of_the_mean_size": 3.0, "mean_absolute_difference_in_changes_between_members_as_percent_of_their_mean_size": 6.7}, "PBE0-D4 against rev-vdW-DF2": {"on_each_member's_sign": {"agree": 2, "disagree": 0}, "on_each_pair's_order": {"agree": 1, "disagree": 0}, "mean_difference": 1.6, "mean_absolute_difference_as_percent_of_the_mean_size": 3.7, "mean_absolute_difference_in_changes_between_members_as_percent_of_their_mean_size": 34.8}}}, {"quantity": "the temperature at which the crystal's vapour pressure is 133 Pa, in K", "methods_and_checks": ["Plane-wave PAW DFT in VASP 6.6.1, at 520 eV, without spin–orbit coupling. rev-vdW-DF2 relaxed the crystal, with its cell and in its starting symmetry unless a mode at Γ proved clearly unstable, and the free molecule. r²SCAN-D4, r²SCAN+rVV10 and, in all but the dearest crystals, PBE0-D4 are single points on those structures. The compound is taken to stay this crystal and to evaporate whole: melting, other crystal forms, the loss of a ligand and decomposition weren't calculated, so a value doesn't show that it can be sublimed. Every method shares rev-vdW-DF2's harmonic vibrations. The crystal has no thermal expansion or disorder, which overstates the entropy of sublimation and the pressure. The gas is ideal, with one conformer and any mirror image. Above its melting point the real pressure is the liquid's, which is lower. In a check against measurements, rev-vdW-DF2 met our marks for enthalpies and temperatures, but missed our mark for changes between like compounds. They're mostly halides, carbonyls, cyclopentadienyls and β-diketonates, with no amide or alkoxide. Some vibrations, single points and gases' shapes were redone after its first scores. On 69 measured crystals the enthalpy's mean error was 13% in rev-vdW-DF2, 13% in r²SCAN-D4, 19% in r²SCAN+rVV10 and 11% in PBE0-D4, with biases of +8%, +3%, +17% and +3%. Part of that is the measurements', as two of one compound differ by 13% on average, in the 39 that have several. In rev-vdW-DF2 the change between 92 like pairs was off by 14 kJ/mol (81% of its mean size), with the right sign in 40 of the 53 changes of 10 kJ/mol or more. On 29, the kelvins at which a measured pressure is reached were off by 8%, 12%, 8% and 12%, in that order of methods, and the pressures by a mean 1.0, 1.6, 1.0 and 1.7 powers of ten. For the 16 metal-organics, hypothetical packings included, log10 of the calculated pressure over the measured one averaged +1.2, +1.9, +0.1 and +2.4, and 9 M(acac)3's entropies of sublimation were 12 to 20% too high, which r²SCAN+rVV10's high enthalpies offset. Hypothetical packings were off by 24% in 25 enthalpies and 15% in 6 temperatures, in rev-vdW-DF2. The worst temperature, ZrBr4's, was off by -44%."], "members": [{"member": "Al(C2H7N)H3 in P2_1/c, COD 7010704", "rev-vdW-DF2": 358.0, "r²SCAN-D4": 348.0, "r²SCAN+rVV10": 367.0, "PBE0-D4": 352.0}, {"member": "Ga(C2H7N)H3 in C2/c, COD 7010705", "rev-vdW-DF2": 296.0, "r²SCAN-D4": 294.0, "r²SCAN+rVV10": 309.0, "PBE0-D4": 316.0}], "agreement": {"margin": 5.0, "all methods": {"on_each_member's_sign": {"agree": 2, "disagree": 0}, "on_each_pair's_order": {"agree": 1, "disagree": 0}}, "r²SCAN-D4 against rev-vdW-DF2": {"on_each_member's_sign": {"agree": 2, "disagree": 0}, "on_each_pair's_order": {"agree": 1, "disagree": 0}, "mean_difference": -6.0, "mean_absolute_difference_as_percent_of_the_mean_size": 1.8, "mean_absolute_difference_in_changes_between_members_as_percent_of_their_mean_size": 12.9}, "r²SCAN+rVV10 against rev-vdW-DF2": {"on_each_member's_sign": {"agree": 2, "disagree": 0}, "on_each_pair's_order": {"agree": 1, "disagree": 0}, "mean_difference": 11.0, "mean_absolute_difference_as_percent_of_the_mean_size": 3.4, "mean_absolute_difference_in_changes_between_members_as_percent_of_their_mean_size": 6.5}, "PBE0-D4 against rev-vdW-DF2": {"on_each_member's_sign": {"agree": 2, "disagree": 0}, "on_each_pair's_order": {"agree": 1, "disagree": 0}, "mean_difference": 7.0, "mean_absolute_difference_as_percent_of_the_mean_size": 4.0, "mean_absolute_difference_in_changes_between_members_as_percent_of_their_mean_size": 41.9}}}]}